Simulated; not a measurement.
{"formula": "Rb2NiHCl6", "space_group": "C2/m", "property": "Bader charges", "method": {"name": "r²SCAN+U+rVV10 (U = 2.4 eV on Ni), with Bader's analysis of the density", "program": "our DFT code", "known_error": "In our tests on over 100 crystals, our DFT code's and VASP's mean charges of an element differed by 0.01 e in the median, and by about 0.3 e at most, in perchlorates, where our DFT code's match a calculation with all the electrons."}, "notes": ["A Bader charge is not an oxidation state: in a salt it's usually smaller, and in an alloy it also counts how the atoms share the space.", "Our own script averages the atoms' charges, and gives any maximum of the density on a bond between two like atoms of a non-metal or metalloid to those atoms.", "The remaining notes are on the crystal's structure and ground state.", "In our tests on five chlorides and bromides, the gap in r²SCAN with a U was up to 1.5 eV too narrow.", "r²SCAN+U+rVV10 can choose the wrong magnetic order, or give one to a crystal that really has none.", "With a U, an order of the d orbitals can distort a crystal far more than it really does."], "values": {"mean_charges_e": {"Rb": 0.87, "Ni": 1.16, "H": 0.42, "Cl": -0.56}, "mean_basin_volumes_Å3": {"Rb": 26.7, "Ni": 9.8, "H": 2.5, "Cl": 28.2}}, "structure": {"cell": {"a": 11.129, "b": 7.161, "c": 7.736, "beta": 130.33}, "sites": [["Rb", "4i", 0.2418, 0, 0.7144], ["Ni", "2a", 0, 0, 0], ["H", "2d", 0, 0.5, 0.5], ["Cl", "4i", 0.3174, 0, 0.3498], ["Cl", "8j", 0.0233, 0.2175, 0.8203]], "relaxed_in": "r²SCAN+U+rVV10 (U = 2.4 eV on Ni)", "starting_structure": "a calculated one from the Alexandria database"}, "ground_state": {"method": "r²SCAN+U+rVV10", "program": "our DFT code", "energy_above_hull_meV_per_atom": 78, "magnetic_order": "antiferromagnetic"}, "notes_on_the_results": {"notes": ["The remaining notes are on the crystal's structure and ground state.", "The crystal's relaxation began in space group I4/mmm with 10 atoms in the primitive cell, and didn't keep that symmetry."]}, "run_times": {"this_property": ["Our DFT code, r²SCAN+U+rVV10 single point with Bader charges (20 atoms, 108 k-points, spin-polarised): 51 s on 16 vCPUs (Intel Xeon)."]}}